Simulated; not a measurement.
{"formula": "Ca8Pt2Sn", "space_group": "C2/m", "property": "Bader charges", "method": {"name": "r²SCAN, with Bader's analysis of the density", "program": "our DFT code", "known_error": "In our tests on over 100 crystals, our DFT code's and VASP's mean charges of an element differed by 0.01 e in the median, and by about 0.3 e at most, in perchlorates, where our DFT code's match a calculation with all the electrons."}, "notes": ["A Bader charge is not an oxidation state: in a salt it's usually smaller, and in an alloy it also counts how the atoms share the space.", "Our own script averages the atoms' charges, and gives any maximum of the density on a bond between two like atoms of a non-metal or metalloid to those atoms.", "Electrons between the atoms, as in an electride, count as an atom's unless the density has a maximum there.", "The values leave out spin–orbit coupling."], "structure": {"cell": {"a": 9.193, "b": 13.427, "c": 5.585, "beta": 103.32}, "sites": [["Ca", "4g", 0, 0.2448, 0], ["Ca", "4i", 0.3767, 0, 0.1992], ["Ca", "8j", 0.1934, 0.1342, 0.5792], ["Pt", "4h", 0, 0.3166, 0.5], ["Sn", "2a", 0, 0, 0]], "relaxed_in": "r²SCAN", "starting_structure": "a calculated one from the Alexandria database"}, "values": {"mean_charges_e": {"Ca": 1.19, "Pt": -3.38, "Sn": -2.78}, "mean_basin_volumes_Å3": {"Ca": 18.5, "Pt": 59.7, "Sn": 67.8}}, "ground_state": {"method": "r²SCAN", "program": "our DFT code", "energy_above_hull_meV_per_atom": 68, "magnetic_order": "none"}, "run_times": {"this_property": ["Our DFT code, r²SCAN single point with Bader charges (11 atoms, 288 k-points): 25 s on 16 vCPUs (AMD EPYC)."]}}